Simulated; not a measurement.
{"formula": "CaIrN", "space_group": "P4_2/mmc", "property": "plasma frequency and Fermi velocity", "method": {"name": "r²SCAN", "program": "The DFT code and BoltzTraP2 26.3.1", "known_error": "In our tests on 28 metals, its plasma frequencies missed the measured ones by 13% in the median and were mostly too high, most of all in the magnets Fe and FeSn, at 1.7 and 2.6 times the measured."}, "notes": ["BoltzTraP2 interpolated the bands from 495 irreducible k-points. The sums over the Fermi surface are at 300 K, without spin–orbit coupling. The plasma frequency is Drude's, unscreened. All electrons are taken to have one mean free path λ, which isn't calculated. Correlations that make electrons heavier are left out."], "values": {"plasma_frequency_eV": 5.89, "rms_fermi_velocity_1e5_m_per_s": 8.72, "resistivity_times_mean_free_path_1e-16_ohm_m2": 12.7, "lowest_plasma_frequency_eV": 2.23, "highest_plasma_frequency_eV": 7.04, "resistivity_times_mean_free_path_along_best_axis_1e-16_ohm_m2": 8.98, "resistivity_times_mean_free_path_along_worst_axis_1e-16_ohm_m2": 77.4}, "structure": {"cell": {"a": 3.714, "c": 7.203}, "sites": [["Ca", "2e", 0, 0, 0.25], ["Ir", "2b", 0.5, 0.5, 0], ["N", "2c", 0, 0.5, 0]], "relaxed_in": "r²SCAN", "starting_structure": "a calculated one from the Alexandria database"}, "ground_state": {"method": "r²SCAN", "program": "dft", "energy_above_hull_meV_per_atom": 0, "magnetic_order": "none"}, "notes_on_the_results": {"notes": ["The plasma frequency is 7.04 eV in the ab plane and 2.23 along c, with a root mean square of 5.89. On their own k-mesh, these sums have 0.29 states per eV and atom at the Fermi level.", "The resistivity times λ is 8.98 × 10⁻¹⁶ Ω m² in the ab plane and 77.4 along c, with a harmonic mean of 12.7."]}, "run_times": {"this_property": ["r²SCAN single point with band energies, 4 runs (6 atoms, 432 k-points): from 11 s (bands at 90 k-points) to 27 s (bands at 320 k-points) on 4 vCPUs (AMD EPYC), summing to 85 s.", "r²SCAN single point with band energies (6 atoms, 432 k-points, bands at 495 k-points): 14 s on 16 vCPUs (Intel Xeon).", "BoltzTraP2, band interpolation and Boltzmann transport, 3 runs (6 atoms, 6 bands): from 12 s (495 irreducible k-points) to 14 s (90 irreducible k-points) on 4 vCPUs (Intel Xeon), summing to 39 s.", "Together these used 12 vCPU-minutes."]}}